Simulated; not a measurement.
{"formula": "YPt2Sn2", "space_group": "P4/nmm", "property": "plasma frequency and Fermi velocity", "method": {"name": "r²SCAN", "program": "The DFT code and BoltzTraP2 26.3.1", "known_error": "In our tests on 28 metals, its plasma frequencies missed the measured ones by 13% in the median and were mostly too high, most of all in the magnets Fe and FeSn, at 1.7 and 2.6 times the measured."}, "notes": ["BoltzTraP2 interpolated the bands from 1560 irreducible k-points. The sums over the Fermi surface are at 300 K, without spin–orbit coupling. The plasma frequency is Drude's, unscreened. All electrons are taken to have one mean free path λ, which isn't calculated. Correlations that make electrons heavier are left out."], "caution": "The crystal's structure or ground state is in some doubt; see the notes after the results.", "structure": {"origin_choice": 2, "cell": {"a": 4.466, "c": 10.906}, "sites": [["Y", "2c", 0.25, 0.25, 0.2326], ["Pt", "2a", 0.75, 0.25, 0], ["Pt", "2c", 0.25, 0.25, 0.6339], ["Sn", "2b", 0.75, 0.25, 0.5], ["Sn", "2c", 0.25, 0.25, 0.8687]], "relaxed_in": "r²SCAN", "starting_structure": "a calculated one from the Open Quantum Materials Database"}, "values": {"plasma_frequency_eV": 5.04, "rms_fermi_velocity_1e5_m_per_s": 6.65, "resistivity_times_mean_free_path_1e-16_ohm_m2": 13.6, "lowest_plasma_frequency_eV": 4.88, "highest_plasma_frequency_eV": 5.12, "resistivity_times_mean_free_path_along_best_axis_1e-16_ohm_m2": 12.9, "resistivity_times_mean_free_path_along_worst_axis_1e-16_ohm_m2": 15.1}, "ground_state": {"method": "r²SCAN", "program": "dft", "energy_above_hull_meV_per_atom": 123, "magnetic_order": "none"}, "notes_on_the_results": {"notes": ["The plasma frequency is 5.12 eV in the ab plane and 4.88 along c, with a root mean square of 5.04. On their own k-mesh, these sums have 0.48 states per eV and atom at the Fermi level.", "The resistivity times λ is 12.9 × 10⁻¹⁶ Ω m² in the ab plane and 15.1 along c, with a harmonic mean of 13.6.", "The remaining notes are on the crystal's structure and ground state.", "Another structure of this formula, one built by analogy with a form of YPt₂Ge₂, in space group P2_1/m, lies 9 meV per atom below the crystal."]}, "run_times": {"this_property": ["r²SCAN single point with band energies (10 atoms, 196 k-points, bands at 50 k-points): 31 s on 4 vCPUs (Intel Xeon).", "r²SCAN single point with band energies, 9 runs (10 atoms, 196 k-points): from 10 s (bands at 105 k-points) to 36 s (bands at 320 k-points) on 16 vCPUs (Intel Xeon), summing to 3.5 min.", "BoltzTraP2, band interpolation and Boltzmann transport, 5 runs (10 atoms, 6 bands): from 5 s (50 irreducible k-points) to 17 s (1,560 irreducible k-points) on 4 vCPUs (AMD EPYC), summing to 41 s.", "Together these used 61 vCPU-minutes."]}}